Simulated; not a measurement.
{"formula": "LuRuGe", "space_group": "Pnma", "property": "orbital make-up of the electronic states", "method": {"name": "r²SCAN, with Löwdin's projections of the states", "program": "our DFT code", "known_error": "In our tests on 61 crystals, our DFT code and VASP agreed within 0.05 eV on a centre and 1 point on a share nine times in ten, but another choice of orbitals often changes a share by 10 to 60% of itself, and typically moves a centre by 0.1 eV, or by 0.3 for an early metal's d and 0.7 for a metal's p."}, "notes": ["Our DFT code projects the states on free atoms' orbitals, made orthogonal by Löwdin's method, and our own script averages over energy, so counts and shares are approximate.", "A shell's centre is the mean energy of the middle 80% of its filled states, over all its element's atoms, and its marks are the means around their 10% and 90% points. Its count includes its share of the bonds, so a formally empty shell has one too.", "Energies are from the Fermi level, and states are counted down to −12 eV, or −17 for Lu 5d, Ge 4s and Ge 4p. A shell may have gaps between its marks, so its centre is a mean and needn't be a level. Weight in a distant band can pull a mark far out, and the centre too.", "Densities of states are of both spins, and are converged to about 5%, except beside narrow peaks and in dips. Those at the Fermi level are averaged over about 0.1 eV, so beside a steep edge they take in its tail.", "The rest of the states lies in shells that aren't named, such as most elements' outer s, or in no orbital, as between the atoms. Most metals' empty p shells aren't projected on, so their neighbours' counts and shares take in part of that weight.", "The d shell of Lu is wide enough to take in part of the neighbours' states, so its weight in the filled states and at the Fermi level can be too high.", "r²SCAN puts Lu's filled 4f levels too high, so their centre is too shallow.", "These states are calculated without spin–orbit coupling, which would split Lu 4f.", "The remaining notes are on the crystal's structure and ground state.", "A real form can lie above another if it is made at high pressure or temperature. DFT can also misrank two forms, as r²SCAN puts rutile above anatase, and hcp Co above bcc."], "values": {"filled_shells": {"Lu 5d": {"electrons_per_atom": 2.1, "centre_eV": -2.6, "lower_mark_eV": -7.8, "upper_mark_eV": -0.3}, "Lu 4f": {"electrons_per_atom": 14.0, "centre_eV": -4.53, "lower_mark_eV": -4.6, "upper_mark_eV": -4.5}, "Ru 4d": {"electrons_per_atom": 7.5, "centre_eV": -2.08, "lower_mark_eV": -4.2, "upper_mark_eV": -0.6}, "Ge 4s": {"electrons_per_atom": 1.3, "centre_eV": -9.23, "lower_mark_eV": -10.0, "upper_mark_eV": -6.2}, "Ge 4p": {"electrons_per_atom": 2.8, "centre_eV": -3.32, "lower_mark_eV": -5.0, "upper_mark_eV": -0.8}}, "states_at_the_fermi_level_per_eV_per_atom": 0.77, "mean_states_per_eV_per_atom_in_ranges_from_the_fermi_level": {"−1.5 to 0 eV": 0.96, "−0.3 to 0 eV": 0.88, "0 to 0.3 eV": 0.46, "0 to 1.5 eV": 0.41}, "shares_at_the_fermi_level_percent": {"Ru 4d": 41, "Lu 5d": 31, "Ge 4p": 21, "Ge 4s": 1, "the rest": 6}, "states_at_the_fermi_level_per_eV_per_atom_of_its_element": {"Lu 5d": 0.71, "Lu 4f": 0.006, "Ru 4d": 0.96, "Ge 4s": 0.027, "Ge 4p": 0.48}}, "structure": {"cell": {"a": 6.881, "b": 4.314, "c": 7.196}, "sites": [["Lu", "4c", 0.0082, 0.25, 0.1917], ["Ru", "4c", 0.3436, 0.25, 0.9389], ["Ge", "4c", 0.206, 0.25, 0.6087]], "relaxed_in": "r²SCAN", "starting_structure": "a measured one from the Crystallography Open Database"}, "ground_state": {"method": "r²SCAN", "program": "our DFT code", "energy_above_hull_meV_per_atom": 33, "magnetic_order": "none"}, "notes_on_the_results": {"notes": ["Within 1.5 eV of the Fermi level the density of states, per eV and atom and averaged over about 0.1 eV, is highest (1.37) at the lower end of that range. Within 1.5 eV of the Fermi level it is lowest (0.30) at +0.65 eV.", "The remaining notes are on the crystal's structure and ground state.", "The crystal lies 33 meV per atom above another structure of this formula, one built by analogy with a form of ScRuGe, in space group P-62m."]}, "run_times": {"this_property": ["Our DFT code, r²SCAN single point with density of states (12 atoms, 200 k-points, 1,350-point k-mesh for the density of states): 45 s on 16 vCPUs (AMD EPYC)."]}}